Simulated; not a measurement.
{"formula": "Ag2InGaTe4", "space_group": "I-42m", "property": "Seebeck coefficient against doping and temperature", "of": {"carriers": "electrons"}, "method": {"name": "Boltzmann equation at a constant relaxation time, on r²SCAN's bands with spin–orbit coupling and without rVV10", "program": "The DFT code and BoltzTraP2 26.3.1", "known_error": "In our tests on six undoped semimetals at 300 K, it had the wrong sign in four, and missed the measured coefficients by 9 to 177 μV/K. In later tests with the DFT code on ScAs and WSi₂, whose bands overlap by over 1 eV, it had the right signs, and missed their small coefficients by up to 7 μV/K. In our tests on 18 doped crystals with gaps under 1 eV in r²SCAN, it missed 76 measured coefficients by 24 μV/K in the median, and nine in ten by under 100."}, "notes": ["BoltzTraP2 interpolated the bands from 141 k-points that symmetry leaves distinct, and misses further points near the edges by about 2 meV.", "The undoped values hang on the gap, and the coefficient above all on the assumption that electrons and holes have the same relaxation time.", "Each mass is that of one parabolic band with as many electrons and the same conductivity or Seebeck coefficient. Those are of the electrons alone, and count the undoped crystal's own among them.", "The values without an axis are for grains of all orientations side by side.", "While one sign of carrier conducts, the coefficient depends on how the relaxation time changes with energy, and not on its length. The second set of values has scattering in proportion to the density of states, which in doped crystals missed measurements by more, nearly always falling short, and sometimes had the wrong sign.", "Doping only moves the Fermi level in the static crystal's bands, which is crude at 10²¹ per cm³. Phonon drag and polarons are left out, and whether the crystal can be so doped or so heated isn't calculated.", "The remaining notes are on the crystal's structure and ground state.", "r²SCAN+rVV10 puts Cu's and Ag's filled d levels too high, so such a compound's gap is typically 0.6 to 1.1 eV too narrow, and can close.", "With spin–orbit coupling a gap in r²SCAN+rVV10 is usually too narrow, so it needn't be nearer the real one than the gap without."], "caution": "Some of these results are doubtful; see the notes after them.", "values": {"net_doping_per_cm3": [1e+18, 1e+19, 1e+20, 1e+21], "seebeck_coefficient_microvolt_per_K": {"300 K": [-116, -98, -53, null], "600 K": [-136, -175, -101, null], "900 K": [-118, -166, -142, null]}, "seebeck_coefficient_with_scattering_by_density_of_states_microvolt_per_K": {"300 K": [-28, 42, -17, null], "600 K": [-50, 5, -13, null], "900 K": [-45, -27, -6, null]}, "seebeck_coefficient_by_axis_microvolt_per_K": {"a": {"300 K": [-114, -96, -53, null], "600 K": [-137, -174, -102, null], "900 K": [-122, -169, -144, null]}, "c": {"300 K": [-126, -102, -52, null], "600 K": [-133, -178, -99, null], "900 K": [-106, -159, -136, null]}}, "conductivity_over_relaxation_time_1e18_per_ohm_m_s": {"300 K": [0.46, 2.2, 13, null], "600 K": [0.83, 2.0, 12, null], "900 K": [2.1, 2.7, 12, null]}, "conductivity_over_relaxation_time_by_axis_1e18_per_ohm_m_s": {"a": {"300 K": [0.52, 2.4, 14, null], "600 K": [0.92, 2.2, 14, null], "900 K": [2.3, 2.9, 13, null]}, "c": {"300 K": [0.33, 1.8, 11, null], "600 K": [0.66, 1.6, 10, null], "900 K": [1.7, 2.2, 9.4, null]}}, "undoped_seebeck_coefficient_microvolt_per_K": {"300 K": -107, "600 K": -113, "900 K": -110}, "undoped_seebeck_coefficient_with_scattering_by_density_of_states_microvolt_per_K": {"300 K": -101, "600 K": -59, "900 K": -48}, "undoped_seebeck_coefficient_by_axis_microvolt_per_K": {"a": {"300 K": -106, "600 K": -115, "900 K": -114}, "c": {"300 K": -109, "600 K": -106, "900 K": -97}}, "undoped_conductivity_over_relaxation_time_1e18_per_ohm_m_s": {"300 K": 0.16, "600 K": 0.76, "900 K": 2.0}, "undoped_conductivity_over_relaxation_time_by_axis_1e18_per_ohm_m_s": {"a": {"300 K": 0.19, "600 K": 0.83, "900 K": 2.2}, "c": {"300 K": 0.11, "600 K": 0.6, "900 K": 1.7}}, "undoped_carriers_of_each_sign_per_cm3": {"300 K": 2.5e+17, "600 K": 2.5e+18, "900 K": 9.9e+18}, "fermi_level_above_the_conduction_band_bottom_eV": {"300 K": [0.08, 0.2, 0.37, null], "600 K": [0.07, 0.16, 0.35, null], "900 K": [0.09, 0.13, 0.32, null]}, "conductivity_mass_in_electron_masses": {"300 K": [0.064, 0.13, 0.22, null], "600 K": [0.12, 0.15, 0.23, null], "900 K": [0.18, 0.19, 0.24, null]}, "seebeck_mass_in_electron_masses": {"300 K": [0.046, 0.16, 0.39, null], "600 K": [0.12, 0.2, 0.39, null], "900 K": [0.26, 0.28, 0.41, null]}, "highest_power_factor_over_relaxation_time_1e10_W_per_m_K2_s": {"300 K": 3.8, "600 K": 13, "900 K": 25}, "doping_at_that_power_factor_per_cm3": {"300 K": 6e+19, "600 K": 1e+20, "900 K": 2e+20}, "seebeck_coefficient_at_that_power_factor_microvolt_per_K": {"300 K": -68, "600 K": -91, "900 K": -103}, "with_a_coefficient_of_at_least_100_microvolt_per_K": {"highest_power_factor_over_relaxation_time_1e10_W_per_m_K2_s": {"300 K": 0.78, "600 K": 13}, "doping_at_that_power_factor_per_cm3": {"300 K": 2e+18, "600 K": 1e+20}, "seebeck_coefficient_at_that_power_factor_microvolt_per_K": {"300 K": -100, "600 K": -101}}, "gap_of_these_bands_eV": 0.04}, "structure": {"cell": {"a": 6.249, "c": 12.999}, "sites": [["Ag", "4d", 0, 0.5, 0.25], ["In", "2a", 0, 0, 0], ["Ga", "2b", 0, 0, 0.5], ["Te", "8i", 0.2372, 0.2372, 0.3763]], "relaxed_in": "r²SCAN+rVV10", "starting_structure": "a calculated one from the Alexandria database"}, "ground_state": {"method": "r²SCAN+rVV10", "program": "dft", "energy_above_hull_meV_per_atom": 18, "magnetic_order": "none"}, "notes_on_the_results": {"notes": ["The undoped crystal's own electrons and holes change the coefficient by 10 μV/K or more up to 10¹⁹ per cm³ at 600 K and up to 10¹⁹ at 900 K, and the second set's often at heavier doping and lower temperature too. Those values hang on the gap, and on giving electrons and holes the same relaxation time. r²SCAN usually makes a gap too narrow. HSE06 gives these bands a gap of 0.43 eV.", "The bands have a gap of 0.04 eV, against a gap of 0.23 eV without spin–orbit coupling. A narrow gap or an overlap can change much with the method, and these results with it.", "Within 0.3 eV of their bottom, the conduction bands have minima at Γ (one valley) and at the zone-boundary point k = (0.5, 0.5, 0) (2 valleys, 0.21 eV higher). Here k is in the reciprocal axes of the conventional cell. Valleys with a barrier of under 15 meV between them count as one.", "A null Seebeck coefficient at one doping is where the Fermi level would lie over 0.5 eV beyond the gap, which wasn't calculated.", "The highest power factor is sought among the dopings of 10¹⁷ to 10²¹ per cm³ that give the coefficient the carriers' own sign, and leave the Fermi level within 0.5 eV of the gap. At 300 and 600 K its coefficient is under 100 μV/K in size, so the carriers' own conduction of heat would leave a poor thermoelectric.", "The remaining notes are on the crystal's structure and ground state.", "Another structure of this formula, one from the Materials Project in space group I-4, lies 17 meV per atom below the crystal."]}, "run_times": {"this_property": ["r²SCAN single point, 2 runs (8 atoms): 11 s (36 k-points) and 19 s (147 k-points) on 4 vCPUs (Intel Xeon).", "r²SCAN single point with band energies, 4 runs (8 atoms, 5×5×5 k-mesh): from 20 s (bands at 10 k-points) to 55 s (bands at 61 k-points) on 4 vCPUs (Intel Xeon), summing to 2.0 min.", "r²SCAN+SOC single point with band energies, 4 runs (8 atoms, 75 k-points): from 15 s (bands at 18 k-points) to 34 s (bands at 74 k-points) on 16 vCPUs (AMD EPYC), summing to 93 s.", "BoltzTraP2, band interpolation and Boltzmann transport (8 atoms, 10 bands, 141 irreducible k-points): 9 s on 4 vCPUs (AMD EPYC).", "BoltzTraP2, band interpolation and search for valleys (8 atoms, 10 bands, 141 irreducible k-points): 7 s on 4 vCPUs (AMD EPYC).", "Together these used 36 vCPU-minutes."]}}